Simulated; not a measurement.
{"material": "amorphous Zr₃₉Te₆₁ oxide", "family": "optical oxide films and glasses", "design": {"base": "Te", "second": "Zr", "second_percent": 39, "third": null, "third_percent": 0, "fourth": null, "fourth_percent": 0}, "nominal_atomic_percent": {"O": 66.67, "Te": 20.33, "Zr": 13.0}, "method": "The learned potential PET-MAD-S 1.6 cooled 6 melts of about 100 atoms (starting temperature 3200 to 3900 K) at 71 to 85 K/ps, with its pressure corrected to DFT's, to 45% of their starting temperature, and then to 300 K in a few ps. r²SCAN+rVV10 then relaxed each glass's atoms and volume at 0 K. Springs kept the hot anions from pairing. So fast a quench leaves more disorder than a real glass has, and the composition may really crystallise or unmix. VASP then calculated the cells in r²SCAN+rVV10 at one k-point, without spin. A cell counts as relaxed if no force is over 0.15 eV/Å. A learned potential proposes how the ions follow a strain or a field, and directions in which it slides are pinned. That can leave one cell's modulus a fifth too high. The moduli are Voigt's averages, an upper bound. Neighbours are counted within 1.32 times the cation's usual distance to its three nearest anions, and their means are over the cations. The mean bond length averages each kind of bond's median. The formation energy is from the elements' crystals and molecules, whose runs had their own cutoff and k-meshes, with no correction. The electrons' responses are plain r²SCAN's. The spectrum is of independent electrons on a finer mesh, with the empty bands raised by HSE06's shift. Tauc's line is fitted where α is 30,000 to 200,000 per cm, and no gap is given where it ends well below the cells' lowest transitions. The index is at 633 nm, from ε∞ in a finite field, with that spectrum's dispersion.", "check_against_measurements": {"summary": "Against measurements on dense films and bulk glasses of oxides and oxynitrides, this method's mean error, and its root-mean-square error in a change, were: density 1% low and 5% (45 cases); Young's modulus 18% low and 21% (29 cases); index 1% high and 3% (34 cases); dielectric constant κ 3% low and 37% (76 cases); Tauc gap 13% low and 23% (31 cases, and 1 with no value). Over amorphous materials of all sorts, they were 1% high and 2% for 50 bond lengths, and 1% high and 13% for 53 coordination numbers. No formation energy or thermal conductivity was compared.", "properties": {"density": {"bar": "met", "least_change_taken_as_resolved": "12%"}, "Young's modulus": {"bar": "missed, with an error in a change of 21% (23% among films), against a bar of 11% and 64% for predicting no change", "least_change_taken_as_resolved": "26%"}, "refractive index": {"bar": "missed, with an error in a change of 4.1% among films, against a bar of 3.5% and 19% for predicting no change", "least_change_taken_as_resolved": "7%"}, "dielectric constant κ": {"bar": "missed, with an error in a change of 37% (45% among films), against a bar of 15% and 90% for predicting no change", "least_change_taken_as_resolved": "57%"}, "Tauc gap": {"bar": "missed, with an error in a change of 23%, against a bar of 9% and 39% for predicting no change", "least_change_taken_as_resolved": "26%"}, "mean bond length": {"bar": "missed, with an error in a change of 2.7% among films, against a bar of 2% and 22% for predicting no change", "least_change_taken_as_resolved": "4%"}, "mean coordination number": {"bar": "missed, with an error in a change of 13% (15% among films), against a bar of 10% and 69% for predicting no change", "least_change_taken_as_resolved": "17%"}}}, "known_limit": "In the comparison with measurements, five of nine films with much La or Zr had a calculated κ of 1.6 to 1.8 times the measured one, though two of LaLuO₃ had a third too little. So a rise in κ that comes from adding either may not be real.", "density_g_per_cm3": {"mean": 5.246, "standard_error": 0.028, "cells": 6}, "youngs_modulus_gpa": {"mean": 55.506, "standard_error": 3.57, "cells": 6}, "refractive_index": {"mean": 2.11, "standard_error": 0.007, "cells": 4}, "static_dielectric_constant": {"mean": 17.557, "standard_error": 0.964, "cells": 4}, "tauc_gap_ev": {"mean": 3.737, "standard_error": 0.072, "cells": 4}, "mean_coordination": {"mean": 4.855, "standard_error": 0.045, "cells": 6}, "mean_bond_length_angstrom": {"mean": 2.04, "standard_error": 0.004, "cells": 6}, "formation_energy_ev_per_atom": {"mean": -2.082, "standard_error": 0.009, "cells": 6}, "reuss_lower_bound_on_youngs_modulus_gpa": 43.577, "neighbours": {"O": {"Te": {"number": 1.132, "median_distance_angstrom": 1.921}, "Zr": {"number": 1.295, "median_distance_angstrom": 2.144}}, "Te": {"O": {"number": 3.713, "median_distance_angstrom": 1.921}}, "Zr": {"O": {"number": 6.641, "median_distance_angstrom": 2.144}}}, "spectrum": {"note": "Near and below the gap it includes the defect states that so fast a quench leaves.", "photon_energy_ev": [2.7, 3.2, 3.7, 4.2, 4.7, 5.2, 5.7, 6.2, 6.7], "epsilon_2": [0.0, 0.0, 0.012, 0.299, 1.015, 2.418, 3.586, 4.638, 5.337]}, "notes_on_the_results": {"remarks": ["HSE06's highest filled and lowest empty levels at Γ, which may be a defect's, lie 3.78, 3.84, 3.95, 3.98 eV apart in the cells. It puts the six levels on each side of the gap 0.90 eV further apart, on average, than r²SCAN does.", "Tauc's line is fitted to the cells' mean r²SCAN spectrum of independent electrons, raised by that much, where α is 30,000 to 200,000 cm⁻¹. α first reaches 10,000 cm⁻¹ at 4.00 eV and 100,000 cm⁻¹ at 4.75 eV.", "The cells' own indices are 2.130, 2.102, 2.110, 2.099, and those cells' mean density is 5.229 g/cm³."]}, "run_times": ["melt and quench on the learned potential PET-MAD-S 1.6 (with VASP's single points, to correct its pressure), 6 runs (99 to 102 atoms): 4,211 to 6,076 s each on 4 vCPUs (AMD EPYC, Intel Xeon).", "r²SCAN+rVV10 relaxation in VASP, 6 runs (99 to 102 atoms): 504 to 4,029 s each on 16 vCPUs (AMD EPYC).", "r²SCAN response to a field in VASP, 4 runs (99 to 102 atoms): 2,239 to 5,151 s each on 16 vCPUs (AMD EPYC).", "r²SCAN+rVV10 force constants in VASP, 4 runs (99 to 102 atoms): 815 to 1,045 s each on 16 vCPUs (AMD EPYC).", "r²SCAN+rVV10 elastic constants in VASP, 6 runs (99 to 102 atoms): 846 to 1,831 s each on 16 vCPUs (AMD EPYC, Intel Xeon).", "HSE06 levels in VASP, 4 runs (99 to 102 atoms): 312 to 1,499 s each on 16 vCPUs (AMD EPYC).", "r²SCAN optical spectrum in VASP, 4 runs (99 to 102 atoms): 605 to 1,761 s each on 16 vCPUs (AMD EPYC, Intel Xeon)."]}